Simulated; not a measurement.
{"formula": "RbBaCrO4", "space_group": "Pnma", "property": "magnetic ground state among collinear orders", "method": {"name": "r²SCAN+U (U = 1 eV on Cr)", "program": "dft", "known_error": "On oxides and halides with a U in our tests, it told rightly whether a magnet has a net moment or is an antiferromagnet in 158 of 184, missed measured ordered moments by 0.3 μB on average, and gave an order to 10 of 11 that really have none. Its competing phases and elements may have used any of our builds. Put on one zero, their energies agreed within 0.13 meV per atom in nine of ten, but about one magnetic run in fifty ended in another state."}, "notes": ["The moments are spins alone, and a site's is that within a sphere whose radius is about 0.4 of its atom's shortest bond."], "caution": "Some of these results are doubtful; see the notes after them.", "values": {"magnetic_order": "ferromagnetic", "kind_of_order_is_decided_in_this_method": false, "net_moment_μB_per_formula_unit": 1.0, "magnetisation_T": 0.096, "site_moments_μB": {"Cr": 0.77}, "list_of_orders": [{"order": "parallel spins", "energy_meV_per_magnetic_atom": 0}, {"order": "spins opposed in half of the Cr–Cr pairs at 4.98 Å, all at 5.25 Å and all at 5.90 Å", "energy_meV_per_magnetic_atom": 0.1}, {"order": "spins opposed in half of the Cr–Cr pairs at 4.98 Å, half at 5.25 Å and all at 5.90 Å", "energy_meV_per_magnetic_atom": 0.3}, {"order": "spins opposed in half of the Cr–Cr pairs at 4.98 Å, none at 5.25 Å and all at 5.90 Å", "energy_meV_per_magnetic_atom": 0.5}, {"order": "spins opposed in all of the Cr–Cr pairs at 4.98 Å, half at 5.25 Å and none at 5.90 Å", "energy_meV_per_magnetic_atom": 0.6}]}, "structure": {"cell": {"a": 7.884, "b": 5.899, "c": 10.393}, "sites": [["Rb", "4c", 0.1552, 0.25, 0.084], ["Ba", "4c", 0.4937, 0.25, 0.8069], ["Cr", "4c", 0.2293, 0.25, 0.4167], ["O", "4c", 0.0152, 0.25, 0.4259], ["O", "4c", 0.3007, 0.25, 0.5717], ["O", "8d", 0.2027, 0.5156, 0.8365]], "relaxed_in": "r²SCAN+U (U = 1 eV on Cr)", "starting_structure": "a guess, made by putting other elements into another crystal's structure, and relaxing or resizing it with learned potentials"}, "ground_state": {"method": "r²SCAN+U", "program": "dft", "energy_above_hull_meV_per_atom": 0}, "notes_on_the_results": {"notes": ["By their coarse meshes of k-points, the list's energies can be several meV off.", "The lowest orders that were compared lie within 1 meV per magnetic atom of each other, so in this method the crystal would order only below about 10 K, if at all, unless other pairs of spins couple more strongly.", "The magnetic order is undecided, since the lowest states are too close to rank with confidence. One of them has opposed spins and no net moment, and the values are for another.", "This is the lowest state found from 16 collinear starts. The list's distances and energies, per Cr, are from rougher runs with fewer k-points, on the structure relaxed from parallel spins. With the full k-points, and relaxed only where that promised a gain, the best other state lies 0.1 meV per Cr higher. The gap depends on the order: in r²SCAN+U and on the same k-points, another state, with opposed spins and no net moment, has a gap that is 0.29 eV wider. The list leaves out further states, from +0.6 up.", "The electrons with a U may settle in several states, and this is the lowest that a search found in this cell. A run that starts from free atoms' orbitals, with high parallel spins, ends instead in another insulating state. That lies 3 meV per atom above the lowest state that a search of the orbitals finds, with both on a starting guess that a learned potential had relaxed and DFT hadn't.", "In our tests on oxides of tetravalent or pentavalent Cr, so narrow a gap in r²SCAN with a U was typically a quarter of HSE06's. So it may be several times too narrow, though the only one that we could set against measurement was too wide."]}}